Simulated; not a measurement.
{"subject": "Diffusion of one Ag adatom on Mo(100)", "series": ["Adatoms on Mo(100), in which the adatom changes", "Ag adatoms on metals' bcc (100) faces, in which the substrate's metal changes"], "substrate": "The cell has Mo₉₆ and one adatom, in 12.52 × 12.52 Å at 90°, and is 23.3 Å high. It was cut from the bcc crystal (a = 3.130 Å in PBEsol), and its lowest 32 atoms are held. The clean slab was relaxed in each semilocal method, also from one random shake, which found nothing lower by over 0.02 eV. No other reconstruction was tried, whatever the real face does.", "method": {"PBEsol": "Plane-wave PAW in the DFT code, with a cutoff of 420 eV (the middle of a smooth one), 3 × 3 k-points centred on Γ, Gaussian smearing of 0.15 eV extrapolated to zero, and a dipole correction. Sites and saddles were run without spin, unless a test of each found a lower magnetic state. Each site and saddle is converged to 0.03 eV/Å on DFT's own forces, and each saddle's DFT curvature along its path is negative or nearly zero, unless a doubt says otherwise. Forces had an SCF tolerance of 1e-6 eV an atom, which is looser than the default. Each energy had the default, and the program's search for lower electronic states. In a magnetic slab that search keeps the order of the slab's moments.", "r²SCAN+rVV10": "Converged in the same way at its own lattice constant (+0.4%), with a cutoff of 450 eV. Its points began at PBEsol's, and it had no search of its own for other sites or paths.", "RPBE": "Converged in the same way at its own lattice constant (+1.4%), with a cutoff of 420 eV. PBEsol's points didn't give its barriers, so it had a search of its own, from those paths.", "search": "The learned potential PET-MAD-S v1.6.0, corrected to this case's 25 PBEsol points, proposed the structures. From 9 unlike places it found 1 site and traced 2 paths between sites, and 3 exchanges with one surface atom, of which DFT followed the lowest if it came within about 0.6 eV of the hops. Every energy here is DFT's, but which sites a saddle joins, and the stability of each point in other directions, rest on that corrected potential. An exchange that DFT didn't follow can still end far below the adatom's lowest site.", "left_out": "The energies have no zero-point or thermal part, and no spin–orbit coupling. The cell is neutral, and the surface has no defects but those named."}, "known_errors": ["Against 87 measured barriers on flat faces, mostly of metals, r²SCAN+rVV10's median error is 26% (0.08 eV), more often too high than too low, which misses our mark of 20%. Between cases that share an adatom or a substrate and differ by over 0.1 eV, it has the right order in 169 of 186 pairs, with a mean error of 47% of the mean difference. The measurements have errors too, and those of different laboratories sometimes differ severalfold. On the 67 that all three have, the median errors are 25% in r²SCAN+rVV10, 26% in PBEsol and 19% in RPBE.", "Against 26 measured adsorption energies of metal atoms, nearly all on metals, r²SCAN+rVV10's median error is 26% (0.53 eV; always guessing the measured median gives 15%), and it binds too strongly in 21. That misses our mark of 10%.", "A harder search from other starts, begun on another potential, was made for 24 random cases of this sort. It changed none of 31 barriers by over 0.03 eV, and 2 more had a value in only one of the searches. Rearranged structures are only met by chance, and it met one over 0.1 eV below the usual search's lowest in 1 of those cases. In one its lowest site was 1.6 eV (20%) higher.", "In 15 random cases on flat metals, two more layers with a finer k-mesh and more vacuum changed barriers by a mean of 0.01 eV (2% of their mean size) and at most 0.03 eV, and adsorption energies by a mean of 0.04 eV (1% or less of their mean size) and at most 0.14 eV. In 1 case the larger cell gave no barrier. In one more the two cells' lowest sites were unlike structures, 2.8 eV apart.", "In 11 random cases on flat metals, a wider cell changed barriers by a mean of 0.01 eV (3% of their mean size) and at most 0.07 eV, and adsorption energies by a mean of 0.04 eV (1% of their mean size) and at most 0.11 eV. In one more the two cells' lowest sites were unlike structures, 1.1 eV apart."], "meanings": "An adsorption energy is from the clean slab and the free atom, and is negative where the atom binds. A barrier for hopping is the highest saddle on the lowest route that was found from the adatom's lowest site to a copy of it, less that site's energy. A structure counts as rearranged, and not as a site, if an atom of the slab has left its place, or if the adatom lies over 2 Å below where it would touch the slab from above (by covalent radii).", "doubts": ["Some of these results are doubtful; see the notes after them."], "energies_eV": {"barrier for hopping, in the easiest direction": {"PBEsol": 0.469, "r²SCAN+rVV10": 0.45, "RPBE": 0.36}, "barrier for hopping, in any other direction": {"PBEsol": 0.526, "r²SCAN+rVV10": 0.485, "RPBE": 0.361}, "adsorption energy": {"PBEsol": -3.277, "r²SCAN+rVV10": -3.299, "RPBE": -2.432}}, "agreement_between_methods": ["The barrier for hopping spans 0.109 eV among these 3 methods, or 26% of their mean size.", "The adsorption energy spans 0.867 eV among these 3 methods, or 29% of their mean size.", "They agree on the sign of each energy that more than one of them gives."], "rates_per_second": {"about": "At 25, 100, 250 and 400 °C, for crossing one copy of that saddle from the site that its barrier counts from, by transition-state theory with no tunnelling or recrossing. Every method takes PBEsol's prefactors, which treat the adatom alone, on a held slab, as a quantum harmonic oscillator. The prefactors haven't been checked against measurements, and an error of 0.1 eV in a barrier changes a rate 49-fold at 25 °C and 5.6-fold at 400 °C.", "hopping, in the easiest direction": {"prefactor": "1.7e12, 1.7e12, 1.7e12, 1.7e12 (from vibrations of 2.0, 2.3 and 3.2 THz at the site, and 2.6 and 3.4 THz across the saddle)", "PBEsol": "2.0e4, 7.8e5, 5.1e7, 5.2e8", "r²SCAN+rVV10": "4.2e4, 1.4e6, 7.8e7, 7.2e8", "RPBE": "1.4e6, 2.3e7, 5.7e8, 3.4e9", "fastest_over_slowest": "70, 30, 11, 6.5"}, "hopping, in any other direction": {"prefactor": "2.0e12, 2.0e12, 2.0e12, 2.0e12 (from vibrations of 2.0, 2.3 and 3.2 THz at the site, and 2.0 and 3.9 THz across the saddle)", "PBEsol": "2.5e3, 1.5e5, 1.7e7, 2.3e8", "r²SCAN+rVV10": "1.2e4, 5.5e5, 4.2e7, 4.6e8", "RPBE": "1.6e6, 2.6e7, 6.5e8, 3.9e9", "fastest_over_slowest": "6.2e2, 1.7e2, 39, 17"}}, "routes_in_PBEsol": {"barrier for hopping, in the easiest direction": "On the corrected potential the route has 2 moves, of 2.8 and 2.8 Å, and advances by (-3.1, 3.1) Å.", "barrier for hopping, in any other direction": "On the corrected potential the route has 2 moves, of 3.5 and 2.8 Å, and advances by (-3.1, -3.1) Å."}, "sites_and_saddles_in_PBEsol": {"lowest site": {"place": "a fourfold hollow", "nearest_neighbours_A": "1 Mo at 2.82, 1 Mo at 2.85, 2 Mo at 2.86, 1 Mo at 3.25", "height_over_the_clean_slab's_outermost_atom_A": 1.79, "most_displaced_atom_of_the_slab": "Mo, by 0.06 Å", "adatom's_Bader_charge_e": -0.4, "adatom's_Hirshfeld_moment_muB": 0.0, "change_in_the_work_function_eV": 0.05, "atoms_around_the_adatom_A": "Ag 0.00 0.00 0.00; Mo 1.55 1.55 -1.78; Mo -1.58 -1.58 -1.77; Mo 1.20 -1.91 -1.76; Mo -1.91 1.20 -1.76; Mo -0.17 -0.17 -3.24"}, "saddle of the hop in the easiest direction": {"energy_over_the_lowest_site_eV": 0.469, "place": "a bridge", "nearest_neighbours_A": "2 Mo at 2.69", "height_over_the_clean_slab's_outermost_atom_A": 2.04, "most_displaced_atom_of_the_slab": "Mo, by 0.11 Å", "adatom's_Bader_charge_e": -0.32, "adatom's_Hirshfeld_moment_muB": 0.0, "change_in_the_work_function_eV": 0.0, "adatom's_rough_share_of_the_motion_along_the_path": 0.98, "atoms_around_the_adatom_A": "Ag 0.00 0.00 0.00; Mo -1.76 -0.10 -2.03; Mo 1.76 0.10 -2.03; Mo -1.40 -2.88 -2.00; Mo 1.41 2.88 -2.00; Mo -0.01 1.55 -3.49; Mo 0.01 -1.55 -3.49; Mo -1.40 3.21 -2.03; Mo 1.40 -3.22 -2.03"}, "saddle of the hop in another direction": {"energy_over_the_lowest_site_eV": 0.526, "place": "a bridge", "nearest_neighbours_A": "2 Mo at 2.70", "height_over_the_clean_slab's_outermost_atom_A": 2.35, "most_displaced_atom_of_the_slab": "Mo, by 0.16 Å", "adatom's_Bader_charge_e": -0.31, "adatom's_Hirshfeld_moment_muB": 0.0, "change_in_the_work_function_eV": -0.1, "adatom's_rough_share_of_the_motion_along_the_path": 0.99, "atoms_around_the_adatom_A": "Ag 0.00 0.00 0.00; Mo 0.16 -1.38 -2.31; Mo -0.16 1.38 -2.31; Mo 2.90 -1.74 -2.31; Mo -2.90 1.74 -2.31; Mo 1.59 0.02 -3.79; Mo -1.59 -0.02 -3.79"}}, "in_the_other_searches": {"RPBE": {"lowest site": {"place": "a fourfold hollow", "nearest_neighbours_A": "1 Mo at 2.93, 2 Mo at 2.98, 1 Mo at 2.99, 1 Mo at 3.47", "size_of_the_adatom's_moment_muB": 0.0}, "saddle of the easiest hop": {"place": "a bridge", "nearest_neighbours_A": "2 Mo at 2.81", "size_of_the_adatom's_moment_muB": 0.0}}}, "clean_surface": {"work_function_eV": {"PBEsol": 4.1, "r²SCAN+rVV10": 4.1, "RPBE": 3.81}, "top_layer's_d_band_centre_from_the_Fermi_level_eV": {"PBEsol": {"Mo": -0.02}}, "largest_Hirshfeld_moment_of_an_atom_muB": {"PBEsol": 0.0, "r²SCAN+rVV10": 0.69, "RPBE": 0.0}}, "free_atom": {"moment_muB": {"PBEsol": 1.0, "r²SCAN+rVV10": 1.0, "RPBE": 1.0}}, "notes_on_the_results": {"doubts": ["The separate search in RPBE gave a lower barrier for hopping in any other direction. Its saddle isn't quite PBEsol's, so the difference may be a missed path's, and not the functional's.", "The clean slab is magnetic in r²SCAN+rVV10 (up to 0.69 μB on an atom), but not in PBEsol and RPBE. That magnetism may be an error of the functional, which its values then carry."]}, "run_times": ["r²SCAN+rVV10 relaxation of a bulk metal in the DFT code (1 atoms): 9 s on 8 vCPUs (AMD EPYC).", "r²SCAN+rVV10 relaxation of a clean slab (96 atoms): 3,451 s on 16 vCPUs (AMD EPYC).", "PBEsol relaxation of a bulk metal in the DFT code (1 atoms): 7 s on 8 vCPUs (AMD EPYC).", "PBEsol relaxation of a clean slab, 2 runs (96 atoms): 278 to 531 s each on 16 vCPUs (AMD EPYC).", "search for sites and paths on the learned potential PET-MAD-S v1.6.0 (97 atoms): 206 s on 8 vCPUs (Intel Xeon).", "PBEsol single points that steer the search in the DFT code, 4 runs (97 atoms): 68 to 355 s each on 16 vCPUs (AMD EPYC, Intel Xeon, Intel Xeon 6975P-C).", "search for sites and paths on the learned potential PET-MAD-S v1.6.0, corrected to the DFT points so far, 7 runs (97 atoms): 401 to 2,336 s each on 8 vCPUs (AMD EPYC, Intel Xeon).", "PBEsol points that settle a minimum, and its search for lower states, in the DFT code (97 atoms): 661 s on 16 vCPUs (Intel Xeon).", "PBEsol points that settle a saddle, and its search for lower states, in the DFT code, 2 runs (97 atoms): 690 to 1,375 s each on 16 vCPUs (AMD EPYC, Intel Xeon).", "PBEsol single point of a clean slab, with the search for lower states, in the DFT code (96 atoms): 424 s on 16 vCPUs (AMD EPYC).", "PBEsol states of a free atom in the DFT code (1 atoms): 9 s on 8 vCPUs (AMD EPYC).", "PBEsol single points for the adatom's vibrations in the DFT code, 3 runs (97 atoms): 286 to 685 s each on 16 vCPUs (Intel Xeon).", "r²SCAN+rVV10 single point of a clean slab, with the search for lower states, in the DFT code (96 atoms): 1,305 s on 16 vCPUs (AMD EPYC).", "r²SCAN+rVV10 states of a free atom in the DFT code (1 atoms): 28 s on 8 vCPUs (AMD EPYC).", "r²SCAN+rVV10 points that settle a minimum, and its search for lower states, in the DFT code (97 atoms): 1,128 s on 32 vCPUs (Intel Xeon).", "r²SCAN+rVV10 points that settle a saddle, and its search for lower states, in the DFT code, 2 runs (97 atoms): 819 to 985 s each on 32 vCPUs (AMD EPYC).", "RPBE relaxation of a bulk metal in the DFT code (1 atoms): 7 s on 8 vCPUs (AMD EPYC).", "RPBE relaxation of a clean slab, 2 runs (96 atoms): 254 to 824 s each on 16 vCPUs (AMD EPYC).", "RPBE single point of a clean slab, with the search for lower states, in the DFT code (96 atoms): 613 s on 16 vCPUs (AMD EPYC).", "RPBE states of a free atom in the DFT code (1 atoms): 10 s on 8 vCPUs (AMD EPYC).", "RPBE points that settle a minimum, and its search for lower states, in the DFT code, 3 runs (97 atoms): 805 to 2,426 s each on 16 vCPUs (AMD EPYC, Intel Xeon).", "RPBE points that settle a saddle, and its search for lower states, in the DFT code, 5 runs (97 atoms): 781 to 2,608 s each on 16 vCPUs (AMD EPYC, Intel Xeon).", "RPBE single points that steer the search in the DFT code, 5 runs (97 atoms): 128 to 396 s each on 16 vCPUs (AMD EPYC, Intel Xeon)."]}